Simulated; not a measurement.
{"formula": "C15H11NO2", "space_group": "P-1", "property": "refractive index and optical absorption", "method": {"name": "r²SCAN+rVV10 by independent particles, moved to HSE06's gap, without excitons, local fields, phonons or spin–orbit coupling", "program": "dft", "known_error": "In our tests on three crystals of molecules or rare-gas atoms the refractive index was 6 to 9% too high, partly because their relaxed cells are denser than the measured ones."}, "notes": ["Local fields, which are strong in a molecule or a molecular ion, would lower the index most along its bonds, and can halve the birefringence, though they hardly changed a carbonate's.", "The onsets rest on HSE06's gap, which is too narrow in such crystals, and leave out excitons, which lower a real edge and so take back much of that error, or reverse it. In our two tests, that gap lay 0.3 and 0.4 eV above the measured edge of absorption.", "Coordinates of k are in the reciprocal axes of the conventional cell.", "The remaining notes are on the crystal's structure and ground state.", "In a crystal of molecules, the gap in r²SCAN+rVV10 was typically 35 to 45% narrower than by G₀W₀ in our tests."], "structure": {"cell": {"a": 7.002, "b": 8.33, "c": 10.015, "alpha": 100.13, "beta": 97.53, "gamma": 105.98}, "sites": [["C", "2i", 0.0264, 0.0635, 0.2856], ["C", "2i", 0.0685, 0.7424, 0.4922], ["C", "2i", 0.1165, 0.3162, 0.4684], ["C", "2i", 0.1582, 0.9959, 0.6739], ["C", "2i", 0.1652, 0.2196, 0.3567], ["C", "2i", 0.1946, 0.4839, 0.8738], ["C", "2i", 0.1993, 0.6446, 0.8481], ["C", "2i", 0.2063, 0.899, 0.563], ["C", "2i", 0.2556, 0.4766, 0.0088], ["C", "2i", 0.263, 0.791, 0.9549], ["C", "2i", 0.2669, 0.3286, 0.0693], ["C", "2i", 0.3205, 0.6229, 0.1153], ["C", "2i", 0.3254, 0.7818, 0.0909], ["C", "2i", 0.3612, 0.289, 0.3096], ["C", "2i", 0.3756, 0.5716, 0.246], ["H", "2i", 0.0602, 0.9894, 0.1965], ["H", "2i", 0.1072, 0.6664, 0.4067], ["H", "2i", 0.145, 0.3695, 0.7913], ["H", "2i", 0.1525, 0.6567, 0.7437], ["H", "2i", 0.2241, 0.438, 0.5236], ["H", "2i", 0.2648, 0.1179, 0.7294], ["H", "2i", 0.2626, 0.9134, 0.9326], ["H", "2i", 0.3498, 0.9452, 0.531], ["H", "2i", 0.3764, 0.8952, 0.1743], ["H", "2i", 0.4122, 0.1859, 0.2582], ["H", "2i", 0.4786, 0.3678, 0.3971], ["O", "2i", 0.2257, 0.1789, 0.0128], ["O", "2i", 0.4404, 0.6604, 0.3618], ["N", "2i", 0.3389, 0.3949, 0.2108]], "relaxed_in": "r²SCAN+rVV10", "starting_structure": "a measured one from the Crystallography Open Database"}, "values": {"refractive_index_at_long_wavelengths": 1.82, "electronic_permittivity": 3.32, "refractive_index_at_589_nm": 1.88, "refractive_index_at_589_nm_by_polarisation": {"along a": 1.69, "at 33° from c": 1.9, "at 47° from b": 2.04}, "birefringence_at_long_wavelengths": 0.314, "birefringence_at_589_nm": 0.354, "abbe_number": 19, "onset_of_direct_absorption_at_1_per_μm_eV": 3.62, "onset_above_band_gap_eV": 0.1, "onset_of_direct_absorption_at_10_per_μm_eV": 4.45, "direct_absorption_at_589_nm_per_μm": 0, "efficiency_of_an_ideal_solar_cell_0.5_μm_thick_by_direct_absorption_percent": 0.8}, "ground_state": {"method": "r²SCAN+rVV10", "program": "dft", "energy_above_hull_meV_per_atom": 185, "magnetic_order": "none"}, "notes_on_the_results": {"notes": ["Every transition is moved up by 0.77 eV, which makes the least direct gap 3.52 eV, as in HSE06. That is also its band gap, to within 0.02 eV.", "The transition across r²SCAN+rVV10's least direct gap, at a point near k = (0.24, −0.55, 0.47), is forbidden or nearly so: its Kane energy 2|p|²/m is under 0.01 eV. The first transition at that point whose mean Kane energy is 1 eV or more lies 1.08 eV higher.", "Some polarisation reaches 1 per μm at 3.58 eV, and each has done so by 4.10 eV. But they don't all reach it at once until 4.28 eV.", "Up to 11 eV, the mean ε₂, smoothed by 0.1 eV, has 5 peaks, of which the lowest in energy and the most prominent are 2.7 at 4.6 eV, 4.8 at 5.2 eV, 7.0 at 6.0 eV and 1.3 at 7.4 eV."]}, "run_times": {"this_property": ["HSE06 single point with band energies (58 atoms, 24 k-points, bands at 7 k-points): 54 s on 32 vCPUs (Intel Xeon).", "r²SCAN+rVV10 single point with independent-particle optics (58 atoms, 36 k-points, 223 bands, k·p interpolation between the k-points): 34 s on 16 vCPUs (Intel Xeon).", "r²SCAN+rVV10 single point with independent-particle optics (58 atoms, 36 k-points, 1 k-point for the optics, 80 empty bands): 27 s on 16 vCPUs (Intel Xeon).", "Together these used 45 vCPU-minutes."]}}